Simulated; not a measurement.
{"formula": "MgRhCuAg", "space_group": "F-43m", "property": "orbital make-up of the electronic states", "method": {"name": "r²SCAN, with Löwdin's projections of the states", "program": "our DFT code", "known_error": "In our tests on 61 crystals, our DFT code and VASP agreed within 0.05 eV on a centre and 1 point on a share nine times in ten, but another choice of orbitals often changes a share by 10 to 60% of itself, and typically moves a centre by 0.1 eV, or by 0.3 for an early metal's d and 0.7 for a metal's p."}, "notes": ["Our DFT code projects the states on free atoms' orbitals, made orthogonal by Löwdin's method, and our own script averages over energy, so counts and shares are approximate.", "A shell's centre is the mean energy of the middle 80% of its filled states, over all its element's atoms, and its marks are the means around their 10% and 90% points. Its count includes its share of the bonds, so a formally empty shell has one too.", "Energies are from the Fermi level, and states are counted down to −12 eV. A shell may have gaps between its marks, so its centre is a mean and needn't be a level. Weight in a distant band can pull a mark far out, and the centre too.", "Densities of states are of both spins, and are converged to about 5%, except beside narrow peaks and in dips. Those at the Fermi level are averaged over about 0.1 eV, so beside a steep edge they take in its tail."], "caution": "Some of these results are doubtful; see the notes after them.", "structure": {"cell": {"a": 6.146}, "sites": [["Mg", "4a", 0, 0, 0], ["Rh", "4c", 0.25, 0.25, 0.25], ["Cu", "4b", 0.5, 0.5, 0.5], ["Ag", "4d", 0.75, 0.75, 0.75]], "relaxed_in": "r²SCAN", "starting_structure": "a calculated one from the Alexandria database"}, "values": {"filled_shells": {"Rh 4d": {"electrons_per_atom": 8.9, "centre_eV": -1.84, "lower_mark_eV": -3.9, "upper_mark_eV": -0.7}, "Cu 3d": {"electrons_per_atom": 9.8, "centre_eV": -2.41, "lower_mark_eV": -3.7, "upper_mark_eV": -1.1}, "Ag 4d": {"electrons_per_atom": 9.8, "centre_eV": -5.4, "lower_mark_eV": -5.9, "upper_mark_eV": -3.7}}, "states_at_the_fermi_level_per_eV_per_atom": 0.23, "mean_states_per_eV_per_atom_in_ranges_from_the_fermi_level": {"−1.5 to 0 eV": 0.91, "−0.3 to 0 eV": 0.26, "0 to 0.3 eV": 0.24, "0 to 1.5 eV": 0.32}, "shares_at_the_fermi_level_percent": {"Rh 4d": 34, "Cu 3d": 12, "Ag 4d": 2, "the rest": 52}, "states_at_the_fermi_level_per_eV_per_atom_of_its_element": {"Rh 4d": 0.31, "Cu 3d": 0.11, "Ag 4d": 0.02}}, "ground_state": {"method": "r²SCAN", "program": "our DFT code", "energy_above_hull_meV_per_atom": 92, "magnetic_order": "none"}, "notes_on_the_results": {"notes": ["Within 1.5 eV of the Fermi level the density of states, per eV and atom and averaged over about 0.1 eV, is highest (4.01) at −0.90 eV. It stays above half of that from −0.97 to −0.78 eV. Within 1.5 eV of the Fermi level it is lowest (0.18) at −1.15 eV.", "The rest of the states lies in shells that aren't named, such as most elements' outer s, or in no orbital, as between the atoms. At the Fermi level it is so large that the named shells are a poor description. Most metals' empty p shells aren't projected on, so their neighbours' counts and shares take in part of that weight."]}, "run_times": {"this_property": ["Our DFT code, r²SCAN single point with density of states (4 atoms, 10×10×10 k-mesh, 19×19×19 k-mesh for the density of states): 15 s on 4 vCPUs (AMD EPYC)."]}}